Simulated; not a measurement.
{"formula": "ScVO4", "space_group": "Cmcm", "property": "point defect", "of": {"defect": "O vacancy", "site": ["O", "8f", 0, 0.2449, 0.0433]}, "method": {"name": "HSE06 supercell at one k-point, with the atoms held where r²SCAN left them after a search in PBEsol, and corrected for its size, with a higher spin's energy counted from its closed shell's by a second code", "program": "VASP 6.6.1, with our DFT code for the band gap and the permittivities, our DFT code for the energy of a higher spin against its closed shell, and pydefect 0.10.1 for the correction", "known_error": "Seven anion vacancies' levels were 0.5 eV from measured ones on average. None of those checks against measurement had a state whose energy was counted from its closed shell's by a second code, as one is here."}, "notes": ["In such a compound of V, HSE06's gap may be too wide as well as too narrow, and the levels' depths err with it.", "The remaining notes are on the crystal's structure and ground state.", "In our tests on thirteen oxides of pentavalent V, the gap in r²SCAN was from 13% narrower than the measured one to 30% wider, and more often wider."], "caution": "Some of these results are doubtful; see the notes after them.", "structure": {"cell": {"a": 5.682, "b": 8.43, "c": 6.518}, "sites": [["Sc", "4a", 0, 0, 0], ["V", "4c", 0, 0.3599, 0.25], ["O", "8f", 0, 0.2449, 0.0433], ["O", "8g", 0.24, 0.9752, 0.25]], "relaxed_in": "r²SCAN", "starting_structure": "a calculated one from the Open Quantum Materials Database"}, "values": {"host_band_gap_eV": 4.63, "stable_charges": [2, 1, 0], "further_charges_may_be_stable": true, "transition_levels": [{"charges": "+2/+1", "above_valence_band_eV": 2.03, "below_conduction_band_eV": 2.6}, {"charges": "+1/0", "above_valence_band_eV": 3.3, "below_conduction_band_eV": 1.33}]}, "ground_state": {"method": "r²SCAN", "program": "our DFT code", "energy_above_hull_meV_per_atom": 13, "magnetic_order": "none"}, "notes_on_the_results": {"notes": ["Charges from +2 to 0 were calculated, in a supercell of 72 atoms whose images lie 9.5 Å apart. There, at one mean-value k-point, away from Γ, VASP relaxed seven defect structures with PBEsol, and then, with r²SCAN, the best at each charge that the defect held. A relaxation stops, often at its first step in the second functional, once it is predicted to gain under 4 meV more in the first or 8 meV in the second, and that gain is counted. One that runs out of steps may have up to 50 meV left. The size correction (after Kumagai and Oba) uses a static permittivity of 12.6 to 14.8 by axis. Of two sites it is on the one that is lowest at a charge of +2, by 1.40 eV in PBEsol. Its other charges were started only there, and on another site its levels may differ.", "VASP then ran HSE06 on three of the defect's structures and on the perfect cell, with the atoms held. Those are the states that were stable in r²SCAN or might become so, and the hybrid hasn't tested any other charge. The valence-band top is the perfect cell's highest level, moved by r²SCAN's step from its k-point to the true top, and the gap of 4.6 eV is HSE06's by our DFT code.", "As the Fermi level rises through the gap, the defect's charge goes from +2 to +1, then 0. (+2/+1) lies 2.03 eV above the valence-band top and 2.60 eV below the conduction-band bottom. (+1/0) lies 3.30 eV above the valence-band top and 1.33 eV below the conduction-band bottom. No negative state was found to be stable in the gap.", "At a charge of +2, one O atom nearby moves 1.3 Å, to lie between two empty sites, and then has 1 V at 1.68 Å and 1 Sc at 2.14 Å, while one other O atom moves 0.8 Å towards the site. At a charge of +1, with one unpaired electron and 85% of the atoms' spin on one V, its nearest V (at first 1.66 Å away) moves about 0.3 Å outwards. At a charge of 0, with two unpaired electrons and 87% of the atoms' spin on one V, its nearest V (at first 1.66 Å away) moves about 0.35 Å outwards.", "Where a closed shell's last filled and first empty orbitals lay close in energy and were at least partly localised, our DFT code relaxed it in r²SCAN both without spin and as a triplet. For the charge of 0, where they lay 0.66 eV apart, the triplet was then relaxed in VASP too, and there it lies 0.11 eV lower than the closed shell, and so takes its place. So the spin at 0 is unsure in r²SCAN. Our DFT code then ran HSE06 on both spins, each held at its own structure in r²SCAN. The higher spin's energy is VASP's for the closed shell plus our DFT code's difference, and its atoms' spins are our DFT code's, by Hirshfeld's partition. In HSE06 the triplet at 0 is 0.43 eV lower than the closed shell, and takes its place. No state with opposed spins and no net moment was sought.", "At a charge of +2, HSE06 leaves a force of 0.8 eV/Å, net of any in the perfect cell, on an atom, so that state might gain up to some tenths of an eV by relaxing.", "No run was made at a negative charge, since the search stops where PBEsol shows no level of the defect's own for more electrons, so such a state isn't ruled out.", "Each charge's spin was chosen at a k-point that splits degenerate levels, and in PBEsol unless another came close there or a triplet was run as above, so a higher one may be the true one. Only the nearest neighbours are listed, so longer bonds may be left out.", "The remaining notes are on the crystal's structure and ground state.", "The crystal lies 13 meV per atom above another structure of this formula, a measured one (COD 4501809) in space group I4_1/amd."]}, "run_times": {"this_property": ["Our DFT code, r²SCAN single point (12 atoms, 60 k-points): 7 s on 4 vCPUs (AMD EPYC).", "Our DFT code, HSE06 single point with band energies (12 atoms, 45 k-points, bands at 5 k-points): 53 s on 16 vCPUs (AMD EPYC).", "Our DFT code, r²SCAN single point with band energies (12 atoms, 180 k-points, bands at 4 k-points): 8 s on 4 vCPUs (AMD EPYC).", "Our DFT code, r²SCAN DFPT Γ-point phonons, permittivity and Born charges with their ground state (12 atoms, 60 k-points, further k-points of its own for the field's response): 19 s on 16 vCPUs (AMD EPYC).", "pydefect, finite-size charge corrections, 9 runs: 2 to 3 s each on 4 vCPUs, summing to 24 s.", "Our DFT code, r²SCAN relaxation of a supercell's atoms, to compare its spins, 2 runs (71 atoms, 1 k-point): 36 s (2 steps) and 11 min (spin-polarised, 5 steps) on 4 vCPUs (Intel Xeon).", "Our DFT code, HSE06 single point of a supercell, to compare its spins, 2 runs (71 atoms, 1 k-point): 2.6 min and 5.8 min (spin-polarised) on 4 vCPUs (Intel Xeon).", "Its runs, timed or not, include those on the perfect crystal, and the semilocal search for the defect's structures."]}}